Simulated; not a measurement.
{"formula": "Hf2NbC2", "space_group": "C2/c", "property": "orbital make-up of the electronic states", "method": {"name": "r²SCAN, with Löwdin's projections of the states", "program": "our DFT code", "known_error": "In our tests on 61 crystals, our DFT code and VASP agreed within 0.05 eV on a centre and 1 point on a share nine times in ten, but another choice of orbitals often changes a share by 10 to 60% of itself, and typically moves a centre by 0.1 eV, or by 0.3 for an early metal's d and 0.7 for a metal's p."}, "notes": ["Our DFT code projects the states on free atoms' orbitals, made orthogonal by Löwdin's method, and our own script averages over energy, so counts and shares are approximate.", "A shell's centre is the mean energy of the middle 80% of its filled states, over all its element's atoms, and its marks are the means around their 10% and 90% points. Its count includes its share of the bonds, so a formally empty shell has one too.", "Energies are from the Fermi level, and states are counted down to −17 eV. A shell may have gaps between its marks, so its centre is a mean and needn't be a level. Weight in a distant band can pull a mark far out, and the centre too.", "Densities of states are of both spins, and are converged to about 5%, except beside narrow peaks and in dips. Those at the Fermi level are averaged over about 0.1 eV, so beside a steep edge they take in its tail.", "The rest of the states lies in shells that aren't named, such as most elements' outer s, or in no orbital, as between the atoms. Most metals' empty p shells aren't projected on, so their neighbours' counts and shares take in part of that weight.", "These states are calculated without spin–orbit coupling, which would split Hf 5d."], "structure": {"cell": {"a": 5.554, "b": 9.823, "c": 5.548, "beta": 108.13}, "sites": [["Hf", "4e", 0, 0.0747, 0.25], ["Hf", "4e", 0, 0.7525, 0.25], ["Nb", "4e", 0, 0.4387, 0.25], ["C", "8f", 0.2449, 0.4162, 0.0005]], "relaxed_in": "r²SCAN", "starting_structure": "a calculated one from the Alexandria database"}, "values": {"filled_shells": {"Hf 5d": {"electrons_per_atom": 2.9, "centre_eV": null, "lower_mark_eV": null, "upper_mark_eV": -0.5}, "Nb 4d": {"electrons_per_atom": 4.0, "centre_eV": -3.1, "lower_mark_eV": null, "upper_mark_eV": -0.6}, "C 2p": {"electrons_per_atom": 3.3, "centre_eV": -3.74, "lower_mark_eV": -5.5, "upper_mark_eV": -2.2}}, "states_at_the_fermi_level_per_eV_per_atom": 0.36, "mean_states_per_eV_per_atom_in_ranges_from_the_fermi_level": {"−1.5 to 0 eV": 0.46, "−0.3 to 0 eV": 0.39, "0 to 0.3 eV": 0.36, "0 to 1.5 eV": 0.39}, "shares_at_the_fermi_level_percent": {"Hf 5d": 50, "Nb 4d": 35, "C 2p": 11, "the rest": 4}, "states_at_the_fermi_level_per_eV_per_atom_of_its_element": {"Hf 5d": 0.45, "Nb 4d": 0.63, "C 2p": 0.098}}, "ground_state": {"method": "r²SCAN", "program": "our DFT code", "energy_above_hull_meV_per_atom": 79, "magnetic_order": "none"}, "notes_on_the_results": {"notes": ["Part of Hf 5d lies far down, among the s bands, which pull its lower mark down to −8.7 eV, and can pull its centre too, which comes out at −2.90 eV, so neither is given as a value.", "Part of Nb 4d lies far down, among the s bands, which pull its lower mark down to −8.0 eV, so that isn't given as a value.", "Within 1.5 eV of the Fermi level the density of states, per eV and atom and averaged over about 0.1 eV, is highest (0.65) at −1.40 eV. Within 1.5 eV of the Fermi level it is lowest (0.35) at +0.85 eV."]}, "run_times": {"this_property": ["Our DFT code, r²SCAN single point with density of states (10 atoms, 448 k-points, 2,548-point k-mesh for the density of states): 48 s on 16 vCPUs (AMD EPYC)."]}}